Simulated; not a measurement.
{"formula": "C9H20Br4ClN", "space_group": "I-4", "property": "refractive index and optical absorption", "method": {"name": "r²SCAN+rVV10 by independent particles, moved to HSE06's gap, without excitons, local fields, phonons or spin–orbit coupling", "program": "dft", "known_error": "In our tests on three crystals of molecules or rare-gas atoms the refractive index was 6 to 9% too high, partly because their relaxed cells are denser than the measured ones."}, "notes": ["The onsets rest on HSE06's gap, which is too narrow in such crystals, and leave out excitons, which lower a real edge and so take back much of that error, or reverse it. In our two tests, that gap lay 0.3 and 0.4 eV above the measured edge of absorption.", "Coordinates of k are in the reciprocal axes of the conventional cell.", "The remaining notes are on the crystal's structure and ground state.", "In a crystal of molecules, the gap in r²SCAN+rVV10 was typically 35 to 45% narrower than by G₀W₀ in our tests."], "structure": {"cell": {"a": 7.938, "c": 12.092}, "sites": [["C", "2a", 0, 0, 0], ["C", "8g", 0.0189, 0.2258, 0.6504], ["C", "8g", 0.1111, 0.1121, 0.5703], ["H", "8g", 0.0297, 0.8008, 0.3864], ["H", "8g", 0.0575, 0.6792, 0.6088], ["H", "8g", 0.0595, 0.8436, 0.7088], ["H", "8g", 0.115, 0.2915, 0.6984], ["H", "8g", 0.183, 0.1878, 0.5122], ["N", "2b", 0, 0, 0.5], ["Br", "8g", 0.0127, 0.7991, 0.0947], ["Cl", "2c", 0, 0.5, 0.25]], "relaxed_in": "r²SCAN+rVV10", "starting_structure": "a measured one from the Crystallography Open Database"}, "values": {"refractive_index_at_long_wavelengths": 1.76, "electronic_permittivity": 3.1, "refractive_index_at_589_nm": 1.8, "refractive_index_at_589_nm_by_polarisation": {"across c": 1.79, "along c": 1.82}, "birefringence_at_long_wavelengths": 0.022, "birefringence_at_589_nm": 0.027, "abbe_number": 24, "onset_of_direct_absorption_at_1_per_μm_eV": 4.37, "onset_above_band_gap_eV": 0.38, "onset_of_direct_absorption_at_10_per_μm_eV": 4.39, "direct_absorption_at_589_nm_per_μm": 0, "efficiency_of_an_ideal_solar_cell_0.5_μm_thick_by_direct_absorption_percent": 0.0}, "ground_state": {"method": "r²SCAN+rVV10", "program": "dft", "energy_above_hull_meV_per_atom": 121, "magnetic_order": "none"}, "notes_on_the_results": {"notes": ["Every transition is moved up by 0.94 eV, which makes the least direct gap 4.37 eV, as in HSE06. The band gap in HSE06 is 3.99 eV, and without phonons nothing is absorbed between the two.", "The transition across r²SCAN+rVV10's least direct gap, at a point near k = (0.17, 0.17, 0), is allowed: its Kane energy 2|p|²/m is 1.09 eV, as a mean over polarisations (0.04 across c and 3.2 along c).", "The polarisations' onsets lie close together: their spread, from where one reaches 1 per μm to where all do, is 0.02 eV.", "Up to 11 eV, the mean ε₂, smoothed by 0.1 eV, has 5 peaks, of which the lowest in energy and the most prominent are 5.3 at 4.5 eV, 3.1 at 6.4 eV, 1.6 at 8.3 eV and 3.8 at 9.6 eV."]}, "run_times": {"this_property": ["HSE06 single point with band energies (35 atoms, 16 k-points, bands at 3 k-points): 14 s on 16 vCPUs (AMD EPYC).", "r²SCAN+rVV10 single point with independent-particle optics (35 atoms, 4×4×4 k-mesh, 138 bands, k·p interpolation between the k-points): 22 s on 16 vCPUs (AMD EPYC).", "r²SCAN+rVV10 single point with independent-particle optics (35 atoms, 4×4×4 k-mesh, 1 k-point for the optics, 51 empty bands): 15 s on 16 vCPUs (AMD EPYC).", "Together these used 14 vCPU-minutes."]}}